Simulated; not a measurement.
{"material": "amorphous Ge₄₇Sb₁₇Se₂₁Te₁₅", "family": "selector and phase-change alloys", "design": {"base": "Ge", "second": "Sb", "second_percent": 17, "third": "Se", "third_percent": 21, "fourth": "Te", "fourth_percent": 15}, "nominal_atomic_percent": {"Ge": 47.0, "Sb": 17.0, "Se": 21.0, "Te": 15.0}, "method": "One cell of this glass, which learned potentials quenched from the melt and DFT then relaxed. One cell's values scatter about the glass's. The melts were cooled under a load, which was chosen to bring six trial glasses near their measured densities. So fast a quench leaves more disorder than a real glass has, and the composition may really crystallise or unmix. VASP then calculated the cells in r²SCAN+rVV10 at one k-point, without spin. A cell counts as relaxed if no force is over 0.15 eV/Å. A learned potential proposes how the ions follow a strain or a field, and directions in which it slides are pinned. That can leave one cell's modulus a fifth too high. The moduli are Voigt's averages, an upper bound. Neighbours are counted within 0.4 Å of the sum of their covalent radii but not across four-membered rings, and their means are over the atoms. The mean bond length averages each kind of bond's median. The formation energy is from the elements' crystals and molecules, whose runs had their own cutoff and k-meshes, with no correction. The electrons' responses are plain r²SCAN's. The spectrum is of independent electrons on a finer mesh, with the empty bands raised by HSE06's shift. Tauc's line is fitted where α is 100,000 to 400,000 per cm. The index is at 1550 nm, from that spectrum alone. The index leaves out the defects' absorption, below the Tauc gap or under 0.25 eV in r²SCAN. A nearly gapless cell's index can be a fifth from the others'.", "check_against_measurements": {"summary": "Against measurements on chalcogenide films and glasses, this method's mean error, and its root-mean-square error in a change, were: density 3% low and 4% (32 cases, and 1 with no value); Young's modulus 14% low and 20% (32 cases); index 7% high and 11% (18 cases); dielectric constant κ 4% high and 24% (8 cases, and 2 with no value); Tauc gap 22% low and 29% (27 cases). Over amorphous materials of all sorts, they were 1% high and 2% for 50 bond lengths, and 1% high and 13% for 53 coordination numbers. Between like materials the Tauc gap did no better than predicting no change. There were too few cases to judge dielectric constant κ. No formation energy or thermal conductivity was compared.", "properties": {"density": {"bar": "met", "least_change_taken_as_resolved": "10%"}, "Young's modulus": {"bar": "missed, with an error in a change of 20%, against a bar of 13% and 44% for predicting no change", "least_change_taken_as_resolved": "22%"}, "refractive index": {"bar": "missed, with an error in a change of 11%, against a bar of 3.5% and 22% for predicting no change", "least_change_taken_as_resolved": "13%"}, "mean bond length": {"bar": "missed, with an error in a change of 2.7% among films, against a bar of 2% and 22% for predicting no change", "least_change_taken_as_resolved": "4%"}, "mean coordination number": {"bar": "missed, with an error in a change of 13% (15% among films), against a bar of 10% and 69% for predicting no change", "least_change_taken_as_resolved": "17%"}}, "failed": {"Tauc gap, between like materials": "an error in a change of 29%, against a bar of 9% and 24% for predicting no change"}}, "atoms_in_the_cell": {"Ge": 46, "Sb": 16, "Se": 21, "Te": 15}, "density_g_per_cm3": 5.536, "youngs_modulus_gpa": 42.244, "mean_coordination": 3.184, "mean_bond_length_angstrom": 2.617, "formation_energy_ev_per_atom": 0.025, "bulk_modulus_gpa": 28.996, "shear_modulus_gpa": 16.801, "failures": [], "structure_from_the_learned_potential": {"cubic_cell_side_angstrom": 13.889, "positions_angstrom": {"Ge": [[3.592, 1.243, 6.565], [5.5, 8.267, 11.934], [4.975, 11.174, 5.136], [5.151, 12.758, 8.733], [8.435, 12.417, 3.316], [9.86, 3.692, 5.427], [3.416, 7.659, 4.723], [2.732, 11.257, 6.162], [13.611, 7.276, 10.484], [6.509, 2.159, 13.328], [13.085, 9.522, 6.798], [1.172, 10.157, 0.115], [4.359, 13.716, 2.067], [6.085, 1.901, 5.88], [5.159, 5.701, 7.597], [13.657, 0.769, 10.515], [4.679, 10.297, 13.034], [5.882, 3.86, 9.247], [11.477, 0.473, 11.724], [6.453, 12.076, 12.763], [11.161, 6.62, 10.991], [12.169, 11.371, 9.973], [8.873, 11.398, 13.429], [13.577, 2.914, 13.213], [9.133, 12.915, 9.402], [13.502, 1.84, 6.385], [4.997, 2.031, 10.676], [4.275, 9.346, 1.417], [1.93, 6.388, 12.011], [13.747, 9.722, 11.03], [7.304, 8.249, 3.753], [3.613, 11.285, 2.909], [5.632, 7.3, 2.04], [9.809, 5.022, 9.274], [1.797, 1.673, 13.5], [9.859, 11.446, 5.194], [9.997, 2.697, 0.111], [8.284, 5.824, 5.174], [6.815, 7.289, 13.748], [3.289, 3.062, 12.142], [8.742, 8.881, 13.522], [0.58, 5.597, 6.817], [5.888, 3.132, 1.765], [10.335, 12.162, 11.439], [10.754, 5.914, 13.38], [6.953, 7.139, 8.633]], "Sb": [[12.928, 13.471, 8.241], [0.01, 4.188, 3.187], [12.096, 9.889, 2.718], [7.006, 9.433, 10.042], [8.601, 11.092, 7.516], [0.679, 13.263, 12.772], [3.147, 0.585, 9.128], [3.971, 5.027, 2.164], [10.411, 1.08, 8.273], [2.339, 11.007, 11.746], [6.497, 12.971, 6.425], [6.858, 13.667, 10.528], [8.118, 4.928, 13.604], [13.106, 3.439, 10.645], [12.199, 0.98, 4.115], [9.654, 0.988, 5.461]], "Se": [[11.134, 9.911, 8.393], [7.852, 4.472, 2.297], [9.727, 8.571, 11.294], [8.413, 0.89, 0.333], [12.854, 9.628, 13.295], [3.83, 7.217, 10.602], [6.021, 1.186, 3.214], [7.413, 5.445, 10.4], [5.91, 5.002, 5.434], [4.979, 0.035, 13.557], [8.998, 6.883, 7.405], [1.896, 9.707, 4.497], [1.875, 4.234, 10.541], [12.088, 1.155, 0.169], [2.172, 8.198, 0.981], [7.332, 2.405, 8.094], [5.673, 8.881, 5.601], [7.193, 10.412, 2.502], [4.032, 5.002, 13.389], [13.071, 7.291, 8.086], [2.284, 13.484, 5.262]], "Te": [[0.22, 6.715, 4.344], [2.944, 7.113, 7.344], [9.96, 2.619, 11.199], [11.983, 4.027, 7.019], [2.431, 1.696, 2.097], [10.315, 7.74, 1.41], [12.455, 12.063, 5.031], [4.486, 10.284, 9.063], [1.108, 12.085, 1.868], [1.926, 3.143, 5.729], [1.197, 10.891, 8.222], [10.421, 8.908, 4.787], [13.281, 5.25, 0.454], [11.044, 3.876, 3.058], [10.54, 12.072, 1.585]]}}, "structure_relaxed_by_dft": {"cubic_cell_side_angstrom": 13.853, "positions_angstrom": {"Ge": [[3.683, 1.157, 6.561], [5.45, 8.362, 11.92], [4.975, 11.081, 5.182], [5.34, 12.814, 8.752], [8.351, 12.481, 3.294], [9.801, 3.602, 5.289], [2.974, 7.449, 4.606], [2.71, 11.131, 6.222], [13.426, 7.007, 10.534], [6.539, 2.19, 13.394], [12.942, 9.271, 6.834], [1.086, 10.006, 0.124], [4.229, 13.647, 2.135], [6.134, 1.776, 5.885], [5.146, 5.765, 7.498], [13.539, 0.881, 10.417], [4.593, 10.412, 12.973], [5.771, 3.882, 9.149], [11.331, 0.588, 11.599], [6.477, 12.109, 12.616], [10.936, 6.332, 11.037], [12.351, 11.486, 9.982], [8.864, 11.372, 13.402], [13.659, 3.061, 13.13], [9.293, 12.862, 9.312], [13.622, 1.845, 6.236], [4.965, 2.046, 10.594], [4.293, 9.399, 1.407], [1.967, 6.342, 12.019], [13.508, 9.508, 11.067], [7.324, 8.355, 3.793], [3.576, 11.193, 2.964], [5.583, 7.338, 2.144], [9.716, 4.905, 9.147], [1.753, 1.579, 13.393], [9.814, 11.564, 5.211], [10.073, 2.995, 13.776], [8.347, 5.886, 5.08], [6.718, 7.463, 13.803], [3.28, 3.004, 12.096], [8.779, 8.841, 13.628], [0.588, 5.54, 6.878], [5.771, 3.172, 1.81], [10.395, 12.108, 11.446], [10.376, 5.543, 13.44], [6.952, 7.16, 8.581]], "Sb": [[13.123, 13.611, 8.03], [0.06, 4.193, 3.149], [12.111, 10.013, 2.718], [7.089, 9.402, 10.062], [8.776, 10.918, 7.582], [0.524, 13.174, 12.574], [3.193, 0.525, 9.108], [3.854, 5.074, 2.164], [10.568, 1.1, 8.136], [2.195, 10.946, 11.694], [6.578, 12.909, 6.368], [7.09, 0.004, 10.493], [7.696, 5.06, 13.496], [13.206, 3.59, 10.542], [12.348, 0.806, 4.002], [9.792, 0.84, 5.345]], "Se": [[11.157, 9.835, 8.56], [7.705, 4.575, 2.279], [9.677, 8.402, 11.38], [8.547, 1.364, 0.784], [12.765, 9.24, 13.381], [3.871, 7.186, 10.588], [5.841, 1.219, 3.291], [7.409, 5.397, 10.304], [5.946, 5.109, 5.36], [5.117, 0.02, 13.658], [8.995, 6.931, 7.345], [1.838, 9.714, 4.405], [1.93, 4.265, 10.399], [12.004, 1.442, 0.082], [2.25, 8.122, 1.004], [7.268, 2.319, 8.138], [5.798, 8.873, 5.675], [7.073, 10.484, 2.471], [3.98, 4.973, 13.361], [12.84, 7.086, 8.127], [2.265, 13.388, 5.333]], "Te": [[0.198, 6.752, 4.41], [2.907, 7.175, 7.34], [9.637, 2.618, 11.148], [12.027, 3.913, 6.809], [2.268, 1.666, 2.071], [10.272, 7.495, 1.479], [12.489, 11.918, 4.983], [4.58, 10.366, 9.07], [0.978, 11.988, 1.828], [2.149, 3.134, 5.77], [1.198, 10.355, 8.208], [10.235, 8.933, 4.612], [13.696, 5.319, 0.529], [11.03, 4.038, 2.967], [10.489, 12.16, 1.566]]}}, "run_times": ["melt and quench on a learned NEP in LAMMPS, and an anneal on PET-MAD-S 1.6, 6 runs (98 to 102 atoms): 1,085 to 1,754 s each on 4 vCPUs (AMD EPYC).", "r²SCAN+rVV10 relaxation in VASP, 6 runs (98 to 102 atoms): 403 to 2,577 s each on 16 vCPUs (AMD EPYC, Intel Xeon).", "r²SCAN response to a field in VASP, 3 runs (98 to 102 atoms): 2,176 to 3,137 s each on 16 vCPUs (AMD EPYC).", "r²SCAN+rVV10 force constants in VASP, 3 runs (98 to 102 atoms): 352 to 769 s each on 16 vCPUs (AMD EPYC, Intel Xeon).", "r²SCAN+rVV10 elastic constants in VASP, 6 runs (98 to 102 atoms): 902 to 2,000 s each on 16 vCPUs (AMD EPYC).", "HSE06 levels in VASP, 4 runs (98 to 102 atoms): 96 to 229 s each on 16 vCPUs (AMD EPYC, Intel Xeon).", "r²SCAN optical spectrum in VASP, 4 runs (98 to 102 atoms): 369 to 605 s each on 16 vCPUs (AMD EPYC).", "r²SCAN response to a field in VASP, with no result: 154 s on 16 vCPUs (AMD EPYC)."]}